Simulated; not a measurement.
{"formula": "Bi4Se3", "space_group": "R-3m", "property": "Seebeck coefficient against doping and temperature", "of": {"carriers": "holes"}, "method": {"name": "Boltzmann equation at a constant relaxation time, on HSE06's bands with spin–orbit coupling, as our own script fitted them to its levels and r²SCAN's", "program": "The DFT code and BoltzTraP2 26.3.1", "known_error": "In our tests on five undoped semimetals at 300 K, it had the wrong sign in two, and missed the measured coefficients by 8 to 79 μV/K, while it gave another, Fe₂VAl, a false gap of about 1 eV. Our only test on a doped crystal whose bands overlap by over 0.1 eV in r²SCAN was Cu₃SbSe₄, which is really a semiconductor, and there it missed measured coefficients by up to 370 μV/K. Our checks add no k-points between the lines that a note describes, so a value can occasionally be off by several times what they show, above all where many bands cross near an edge, as in a supercell."}, "notes": ["Each mass is that of one parabolic band with as many holes and the same conductivity or Seebeck coefficient. Those are of the holes alone, and count the undoped crystal's own among them.", "The values without an axis are for grains of all orientations side by side.", "While one sign of carrier conducts, the coefficient depends on how the relaxation time changes with energy, and not on its length. The second set of values has scattering in proportion to the density of states, which in doped crystals missed measurements by more, nearly always falling short, and sometimes had the wrong sign. Among undoped semimetals it had the measured sign in CoSi, NbP, NbAs and TaAs, but on r²SCAN's bands not in Fe₂VAl.", "Doping only moves the Fermi level in the static crystal's bands, which is crude at 10²¹ per cm³. Phonon drag and polarons are left out, and whether the crystal can be so doped or so heated isn't calculated."], "caution": "Some of these results are doubtful; see the notes after them.", "values": {"net_doping_per_cm3": [1e+18, 1e+19, 1e+20, 1e+21], "seebeck_coefficient_microvolt_per_K": {"300 K": [-41, -41, -34, 17], "600 K": [-70, -68, -46, 32], "900 K": [-73, -71, -51, 41]}, "seebeck_coefficient_with_scattering_by_density_of_states_microvolt_per_K": {"300 K": [11, 10, 11, -19], "600 K": [16, 16, 7, -56], "900 K": [9, 8, -3, -61]}, "seebeck_coefficient_by_axis_microvolt_per_K": {"a": {"300 K": [-35, -34, -27, 16], "600 K": [-59, -58, -34, 31], "900 K": [-60, -59, -38, 40]}, "c": {"300 K": [-68, -69, -85, 25], "600 K": [-118, -119, -118, 40], "900 K": [-131, -131, -124, 44]}}, "conductivity_over_relaxation_time_1e18_per_ohm_m_s": {"300 K": [34, 33, 23, 52], "600 K": [34, 33, 26, 47], "900 K": [37, 36, 32, 44]}, "conductivity_over_relaxation_time_by_axis_1e18_per_ohm_m_s": {"a": {"300 K": [41, 40, 30, 69], "600 K": [42, 41, 34, 62], "900 K": [45, 45, 41, 58]}, "c": {"300 K": [19, 18, 9.1, 17], "600 K": [18, 18, 11, 15], "900 K": [19, 19, 15, 14]}}, "undoped_seebeck_coefficient_microvolt_per_K": {"300 K": -41, "600 K": -70, "900 K": -73}, "undoped_seebeck_coefficient_with_scattering_by_density_of_states_microvolt_per_K": {"300 K": 11, "600 K": 16, "900 K": 9}, "undoped_seebeck_coefficient_by_axis_microvolt_per_K": {"a": {"300 K": -35, "600 K": -59, "900 K": -60}, "c": {"300 K": -67, "600 K": -118, "900 K": -131}}, "undoped_conductivity_over_relaxation_time_1e18_per_ohm_m_s": {"300 K": 34, "600 K": 34, "900 K": 37}, "undoped_conductivity_over_relaxation_time_by_axis_1e18_per_ohm_m_s": {"a": {"300 K": 42, "600 K": 42, "900 K": 45}, "c": {"300 K": 19, "600 K": 19, "900 K": 20}}, "undoped_carriers_of_each_sign_per_cm3": {"300 K": 9.4e+19, "600 K": 1.1e+20, "900 K": 1.5e+20}, "fermi_level_below_the_valence_band_top_eV": {"300 K": [0.41, 0.42, 0.48, 0.79], "600 K": [0.43, 0.44, 0.5, 0.78], "900 K": [0.46, 0.46, 0.5, 0.77]}, "conductivity_mass_in_electron_masses": {"300 K": [0.21, 0.22, 0.24, 0.55], "600 K": [0.23, 0.24, 0.26, 0.6], "900 K": [0.28, 0.28, 0.31, 0.66]}, "seebeck_mass_in_electron_masses": {"300 K": [0.15, 0.15, 0.15, 0.56], "600 K": [0.19, 0.19, 0.23, 0.55], "900 K": [0.26, 0.27, 0.31, 0.55]}, "highest_power_factor_over_relaxation_time_1e10_W_per_m_K2_s": {"300 K": 5.2, "600 K": 8.7, "900 K": 7.6}, "doping_at_that_power_factor_per_cm3": {"300 K": 4e+20, "600 K": 5e+20, "900 K": 8e+20}, "seebeck_coefficient_at_that_power_factor_microvolt_per_K": {"300 K": 38, "600 K": 49, "900 K": 43}, "overlap_of_these_bands_eV": 0.55}, "structure": {"cell": {"a": 4.269, "c": 40.78}, "sites": [["Bi", "6c", 0, 0, 0.1456], ["Bi", "6c", 0, 0, 0.2879], ["Se", "3a", 0, 0, 0], ["Se", "6c", 0, 0, 0.4156]], "relaxed_in": "r²SCAN+rVV10", "starting_structure": "a measured one from the Crystallography Open Database"}, "ground_state": {"method": "r²SCAN+rVV10", "program": "dft", "energy_above_hull_meV_per_atom": 5, "magnetic_order": "none"}, "notes_on_the_results": {"notes": ["The bands are r²SCAN's, corrected by a fit to HSE06's own levels at 57 k-points. Near the edges the fit misses a point that is left out of it by about 8 meV, on average.", "The bands have an overlap of 0.55 eV, against an overlap of 0.53 eV in r²SCAN with spin–orbit coupling. A narrow gap or an overlap can change much with the method, and these results with it. HSE06 was made self-consistent on a thin k-mesh, which can widen a narrow gap by about 0.05 eV.", "The sums count the calculated bands' states within 1.2 eV of the band edges, with BoltzTraP2's limit on the Fermi function's argument (fd._FD_XMAX) set to 60. For the second set, our script finds the mean squared velocity at each energy in bins of 0.005 meV, on up to eight randomly shifted k-meshes.", "BoltzTraP2 interpolated the bands from 4,418 k-points that symmetry leaves distinct, and misses further points near the edges by about 1 meV. The crystal's lattice planes lie up to 13.6 Å apart, so each k-point near a band edge was put on a line of 16 across the zone, at right angles to those planes. As a check, the sums were repeated with lines of half as many, and with a Fourier series that is smoother from one line to the next, and on a coarser mesh of the interpolated bands, each time with other random shifts. That changes the given tables of Seebeck coefficients and conductivities by 1% or less, with a coefficient's size taken as at least 86 μV/K and at most 500.", "If the real crystal has a gap, even HSE06 may leave it too narrow or closed, since the structure was relaxed without one, which can move the bonds that set it.", "The undoped crystal's own electrons and holes change the coefficient by 10 μV/K or more up to 10²⁰ per cm³ at 300 K, up to 10²⁰ at 600 K and up to 10²⁰ at 900 K, and the second set's often at heavier doping and lower temperature too. Those values, of which some even have their sign reversed, hang on the overlap, and on giving electrons and holes the same relaxation time.", "The undoped values hang on the overlap, and the coefficient above all on the assumption that electrons and holes have the same relaxation time. At 300, 600 and 900 K the two sets disagree even in its sign, so the bands alone don't settle it.", "The highest power factor is sought among the dopings of 10¹⁷ to 10²¹ per cm³ that give the coefficient the carriers' own sign, and leave the Fermi level within 0.5 eV of the overlap. At 300, 600 and 900 K its coefficient is under 100 μV/K in size, so the carriers' own conduction of heat would leave a poor thermoelectric.", "The remaining notes are on the crystal's structure and ground state.", "The ground state's bands, in r²SCAN+rVV10, touch or overlap only slightly, and that functional can close a real gap."]}, "run_times": {"this_property": ["r²SCAN single point, 3 runs (7 atoms): from 4 s (64 k-points) to 12 s (432 k-points) on 4 vCPUs (AMD EPYC), summing to 24 s.", "r²SCAN single point with band energies, 3 runs (7 atoms, 256 k-points): from 14 s (bands at 37 k-points) to 23 s (bands at 113 k-points) on 4 vCPUs (AMD EPYC), summing to 52 s.", "r²SCAN single point with band energies (7 atoms, 256 k-points, bands at 342 k-points): 21 s on 16 vCPUs (AMD EPYC).", "r²SCAN+SOC single point with band energies, 39 runs (7 atoms, 256 k-points): from 23 s (bands at 14 k-points) to 13 min (bands at 130 k-points) on 16 vCPUs, summing to 2.0 h.", "Gaussian-process model of a hybrid's correction to the bands, 4 runs: 1 to 2 s each on 4 vCPUs (AMD EPYC), summing to 7 s.", "HSE06+SOC single point with band energies, 3 runs (7 atoms, 16 k-points, light settings): from 4.1 min (bands at 16 k-points) to 10 min (bands at 21 k-points) on 16 vCPUs (AMD EPYC), summing to 18 min.", "BoltzTraP2, band interpolation and Boltzmann transport, 4 runs (7 atoms, 7 bands): from 66 s (2,218 irreducible k-points) to 3.6 min (4,418 irreducible k-points) on 4 vCPUs, summing to 10 min.", "Together these used 38 vCPU-hours."]}}